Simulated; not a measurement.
{"formula": "Sr2CaLaS4", "space_group": "P2/m", "property": "orbital make-up of the electronic states", "method": {"name": "r²SCAN+rVV10, with Löwdin's projections of the states", "program": "our DFT code", "known_error": "In our tests on 61 crystals, our DFT code and VASP agreed within 0.05 eV on a centre and 1 point on a share nine times in ten, but another choice of orbitals often changes a share by 10 to 60% of itself, and typically moves a centre by 0.1 eV, or by 0.3 for an early metal's d and 0.7 for a metal's p."}, "notes": ["Our DFT code projects the states on free atoms' orbitals, made orthogonal by Löwdin's method, and our own script averages over energy, so counts and shares are approximate.", "A shell's centre is the mean energy of the middle 80% of its filled states, over all its element's atoms, and its marks are the means around their 10% and 90% points. Its count includes its share of the bonds, so a formally empty shell has one too.", "Energies are from the Fermi level, and states are counted down to −12 eV, or −17 for La 5d and S 3p. A shell may have gaps between its marks, so its centre is a mean and needn't be a level. Weight in a distant band can pull a mark far out, and the centre too.", "Densities of states are of both spins, and are converged to about 5%, except beside narrow peaks and in dips. Those at the Fermi level are averaged over about 0.1 eV, so beside a steep edge they take in its tail.", "The rest of the states lies in shells that aren't named, such as most elements' outer s, or in no orbital, as between the atoms. Most metals' empty p shells aren't projected on, so their neighbours' counts and shares take in part of that weight.", "The empty d shells of Sr and Ca are projected on for the shares, and not for the counts.", "The d shells of Sr, Ca and La are wide enough to take in part of the neighbours' states, so their weight in the filled states and at the Fermi level can be too high.", "The f shell of La is empty in the free atom, so its count is mixed in from other states, and its weight in the filled states and at the Fermi level depends much on the projection."], "structure": {"cell": {"a": 7.199, "b": 4.151, "c": 7.232, "beta": 109.34}, "sites": [["Sr", "1a", 0, 0, 0], ["Sr", "1e", 0.5, 0.5, 0], ["Ca", "1f", 0, 0.5, 0.5], ["La", "1g", 0.5, 0, 0.5], ["S", "2m", 0.2431, 0, 0.7383], ["S", "2n", 0.2484, 0.5, 0.2578]], "relaxed_in": "r²SCAN+rVV10", "starting_structure": "a calculated one from the Alexandria database"}, "values": {"filled_shells": {"La 5d": {"electrons_per_atom": 2.1, "centre_eV": null, "lower_mark_eV": null, "upper_mark_eV": -0.2}, "La 4f": {"electrons_per_atom": 0.2, "centre_eV": -3.69, "lower_mark_eV": -4.8, "upper_mark_eV": -0.6}, "S 3p": {"electrons_per_atom": 5.1, "centre_eV": -4.41, "lower_mark_eV": -5.3, "upper_mark_eV": -3.7}}, "states_at_the_fermi_level_per_eV_per_atom": 0.25, "mean_states_per_eV_per_atom_in_ranges_from_the_fermi_level": {"−1.5 to 0 eV": 0.083, "−0.3 to 0 eV": 0.22, "0 to 0.3 eV": 0.32, "0 to 1.5 eV": 0.86}, "shares_at_the_fermi_level_percent": {"La 5d": 42, "Sr 4d": 31, "Ca 3d": 11, "S 3p": 6, "La 4f": 5, "the rest": 5}, "states_at_the_fermi_level_per_eV_per_atom_of_its_element": {"Sr 4d": 0.3, "Ca 3d": 0.21, "La 5d": 0.83, "La 4f": 0.098, "S 3p": 0.031}}, "ground_state": {"method": "r²SCAN+rVV10", "program": "our DFT code", "energy_above_hull_meV_per_atom": 47, "magnetic_order": "none"}, "notes_on_the_results": {"notes": ["Part of La 5d lies far down, among the s bands, which pull its lower mark down to −11.7 eV, and can pull its centre too, which comes out at −4.34 eV, so neither is given as a value.", "Within 1.5 eV of the Fermi level the density of states, per eV and atom and averaged over about 0.1 eV, is highest (3.99) at the upper end of that range. Unaveraged, it is under 0.002, as in a gap or a very light band, from about −3.24 to −0.89 eV."]}, "run_times": {"this_property": ["Our DFT code, r²SCAN+rVV10 single point with density of states, 2 runs (8 atoms, 270 k-points, 1,600-point k-mesh for the density of states): 34 to 39 s each on 16 vCPUs (AMD EPYC).", "Of these, the runs added for the analysis of the shells (methods run: r²SCAN+rVV10) used 10 vCPU-minutes.", "Of these, the runs added for the analysis of the Fermi level (methods run: r²SCAN+rVV10) used 9.1 vCPU-minutes.", "A calculation may also rest on runs that weren't added for it."]}}